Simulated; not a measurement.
{"series": "Scattering at Pt2Si(112), with adsorbed oxygen", "what_changes": "its amount", "about": "These values are gathered from the members' own records, and the series may have further members that aren't given here. A pair of members is compared in the methods that have both. The methods disagree on it if two put it in opposite orders, each by more than any stated margin, and it's otherwise too close to tell if one is within that margin. Signs are counted likewise. A percentage is null where the mean size is within the margin. Agreement between methods doesn't show that they're right.", "quantities": [{"quantity": "drift_lost", "methods_and_checks": ["Plane-wave PAW DFT in the DFT code gave the probabilities with which the face reflects each Bloch state at the Fermi level of a half-infinite crystal into each other one. Boltzmann's equation then gave what that costs a current along the face, with the crystal's own band velocities and one mean free path for all states. Nothing is fitted. Structures were relaxed in r²SCAN (with rVV10 under a sheet), in cells about 1 nm wide, but for steps and ordered layers. A learned potential first relaxed any defects and roughness, and annealed or melted any cover that was laid at random, which may have ordered. All methods share those structures. Faces and their endings were chosen by their geometry, and not by their energies. drift_lost is 0 for a face that keeps every electron's velocity along it, and 1 for a diffuse one, and it passes 1 where electrons are turned back. One minus it is the specularity that gives a thick film the same resistivity under Fuchs' boundary condition on this crystal's own Fermi surface. That isn't the one that the free-electron formula would fit, nor the share that keeps its wavevector. The added resistivity times the thickness is for one such face on a film that is much thicker than the mean free path, and doesn't depend on that path. Both are means over the current's directions in the face, unless one is named. A point defect's cross-section is the rise in drift_lost over the flat bare face's, times the area for each defect. The atoms are frozen. Left out are roughness on scales beyond the cell, any conduction by surface states or by a covering layer itself, collisions while an electron lingers at the face, and a thin film's own quantised bands. This method missed its lab check. The main method differed from 14 measured rises in resistivity of thin single-crystal films, of 6 elemental metals, by a factor of 1.8 on average (all too low), with a guessed roughness or cover and the other face diffuse. In the one magnet it was over fourfold too low. It differed from 12 measured effects of covering or roughening a face by a factor of 2.0 on average, and on differences between one metal's covers did hardly better than predicting none. Nearly all of those measurements are from one laboratory. No compound has a firm check. Earlier calculations of scattering at faces missed too. For adsorbates in eight small cells, a cutoff of 570 eV, a thicker slab and a denser self-consistent mesh each moved drift_lost by at most 1.5%, four times the summed k-points by at most 3% (but one bare face's by 7%), and a deeper and finer relaxation by at most 6%. Cells 1.5 times as wide moved it by at most 3% for four rough faces and by +13% for an oxidised one, and raised four lone adsorbates' cross-sections by 0 to 23%. A smearing of 0.2 eV can itself change a face's reflections. Quantum wave packets, in tight-binding models fitted to DFT, were run on wide unrelaxed films 4 to 10 nm thick, with a lifetime of 15 fs. Their rise over the bulk's resistivity was the following multiple of this model's for the same finite film: 1.07 to 1.4 for rough Cu(111) and Cu(100), 1.4 to 1.6 for rough Rh(111), 1.6 to 2.4 for rough Mo(100), 0.8 to 0.9 for flat Cu(111), 1.2 to 1.3 for flat Rh(111), and 1.6 to 1.9 for flat Mo(100). On flat Cu(100) they gave a rise of 2 to 4%, where this model gives under 0.5%."], "members": [{"member": "flat and bare", "r²SCAN": 0.789, "PBEsol": 0.78, "LAK": 0.801, "PBEsol+SOC": 0.813}, {"member": "one adsorbed O in the cell", "note": "It has one in each 137 Å².", "r²SCAN": 0.805, "PBEsol": 0.799, "LAK": 0.814, "PBEsol+SOC": 0.833}, {"member": "about 8 O atoms on each nm², laid at random and annealed", "r²SCAN": 0.939, "PBEsol": 0.932, "LAK": 0.943, "PBEsol+SOC": 0.92}, {"member": "about 16 O atoms on each nm², laid at random and annealed", "note": "Its two samples' drift_lost differs by 0.05.", "r²SCAN": 0.873, "PBEsol": 0.869, "LAK": 0.876, "PBEsol+SOC": 0.868}], "agreement": {"margin": 0.02, "all methods": {"on_each_member's_sign": {"agree": 4, "disagree": 0}, "on_each_pair's_order": {"agree": 5, "disagree": 0, "too_close_to_tell": 1}}, "PBEsol against r²SCAN": {"on_each_member's_sign": {"agree": 4, "disagree": 0}, "on_each_pair's_order": {"agree": 5, "disagree": 0, "too_close_to_tell": 1}, "mean_difference": -0.0065, "mean_absolute_difference_as_percent_of_the_mean_size": 0.8, "mean_absolute_difference_in_changes_between_members_as_percent_of_their_mean_size": 3.1}, "LAK against r²SCAN": {"on_each_member's_sign": {"agree": 4, "disagree": 0}, "on_each_pair's_order": {"agree": 5, "disagree": 0, "too_close_to_tell": 1}, "mean_difference": 0.007, "mean_absolute_difference_as_percent_of_the_mean_size": 0.8, "mean_absolute_difference_in_changes_between_members_as_percent_of_their_mean_size": 6.2}, "PBEsol+SOC against r²SCAN": {"on_each_member's_sign": {"agree": 4, "disagree": 0}, "on_each_pair's_order": {"agree": 5, "disagree": 0, "too_close_to_tell": 1}, "mean_difference": 0.007, "mean_absolute_difference_as_percent_of_the_mean_size": 2.2, "mean_absolute_difference_in_changes_between_members_as_percent_of_their_mean_size": 32.8}}}]}